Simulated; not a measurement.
{"formula": "TiPd4", "space_group": "I4/m", "property": "orbital make-up of the electronic states", "method": {"name": "r²SCAN, with Löwdin's projections of the states", "program": "our DFT code", "known_error": "In our tests on 61 crystals, our DFT code and VASP agreed within 0.05 eV on a centre and 1 point on a share nine times in ten, but another choice of orbitals often changes a share by 10 to 60% of itself, and typically moves a centre by 0.1 eV, or by 0.3 for an early metal's d and 0.7 for a metal's p."}, "notes": ["Our DFT code projects the states on free atoms' orbitals, made orthogonal by Löwdin's method, and our own script averages over energy, so counts and shares are approximate.", "A shell's centre is the mean energy of the middle 80% of its filled states, over all its element's atoms, and its marks are the means around their 10% and 90% points. Its count includes its share of the bonds, so a formally empty shell has one too.", "Energies are from the Fermi level, and states are counted down to −12 eV, or −17 for Ti 3d. A shell may have gaps between its marks, so its centre is a mean and needn't be a level. Weight in a distant band can pull a mark far out, and the centre too.", "Densities of states are of both spins, and are converged to about 5%, except beside narrow peaks and in dips. Those at the Fermi level are averaged over about 0.1 eV, so beside a steep edge they take in its tail.", "The rest of the states lies in shells that aren't named, such as most elements' outer s, or in no orbital, as between the atoms. Most metals' empty p shells aren't projected on, so their neighbours' counts and shares take in part of that weight."], "values": {"filled_shells": {"Ti 3d": {"electrons_per_atom": 2.6, "centre_eV": -2.42, "lower_mark_eV": -4.9, "upper_mark_eV": -0.2}, "Pd 4d": {"electrons_per_atom": 9.3, "centre_eV": -3.08, "lower_mark_eV": -5.0, "upper_mark_eV": -1.1}}, "states_at_the_fermi_level_per_eV_per_atom": 1.0, "mean_states_per_eV_per_atom_in_ranges_from_the_fermi_level": {"−1.5 to 0 eV": 0.99, "−0.3 to 0 eV": 0.72, "0 to 0.3 eV": 1.0, "0 to 1.5 eV": 0.78}, "shares_at_the_fermi_level_percent": {"Ti 3d": 41, "Pd 4d": 38, "the rest": 21}, "states_at_the_fermi_level_per_eV_per_atom_of_its_element": {"Ti 3d": 2.06, "Pd 4d": 0.47}}, "structure": {"cell": {"a": 6.222, "c": 3.85}, "sites": [["Ti", "2a", 0, 0, 0], ["Pd", "8h", 0.2032, 0.401, 0]], "relaxed_in": "r²SCAN", "starting_structure": "a calculated one from the Alexandria database"}, "ground_state": {"method": "r²SCAN", "program": "our DFT code", "energy_above_hull_meV_per_atom": 76, "magnetic_order": "none"}, "notes_on_the_results": {"notes": ["Within 1.5 eV of the Fermi level the density of states, per eV and atom and averaged over about 0.1 eV, is highest (1.89) at +1.45 eV. Within 1.5 eV of the Fermi level it is lowest (0.30) at +1.05 eV."]}, "run_times": {"this_property": ["Our DFT code, r²SCAN single point with density of states (5 atoms, 11×11×11 k-mesh, 20×20×20 k-mesh for the density of states): 17 s on 16 vCPUs (AMD EPYC)."]}}